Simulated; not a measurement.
{"formula": "Li8SiO6", "space_group": "P6_3cm", "property": "infrared spectrum", "method": {"name": "r²SCAN, from the harmonic vibrations at Γ and the Born charges", "program": "dft", "known_error": "In our tests of r²SCAN on 200 measured infrared and Raman lines of 41 crystals, half of the frequencies were within 1.6% and nine in ten within 7%, soft ones worst, but no intensity was compared with a measurement."}, "notes": ["By symmetry, the optical modes are 15E2, seen in Raman spectra alone; 9A1 + 14E1, seen in both Raman and infrared spectra; and 5A2 + 5B1 + 10B2, seen in neither.", "Only a few kinds of bond are examined in naming a mode's motion, so it may also stretch others.", "The lines are at their harmonic, transverse frequencies. Stability away from Γ wasn't calculated. Intensities are areas, averaged over directions and for a mole of the formula as it's written. A relative one has the largest as 100, and is null where symmetry forbids the line. Brackets give the direction of the field that is absorbed. Only the main shares of the kinetic energy are given.", "The remaining notes are on the crystal's structure and ground state.", "The gap in r²SCAN is typically 20 to 30% too narrow, by our tests."], "values": {"infrared_active_lines": 23, "strongest_line_cm-1": 500, "its_intensity_km_per_mol": 1770, "total_intensity_km_per_mol": 7264, "highest_polar_longitudinal_frequency_cm-1": 991, "lines": [{"frequency_cm-1": 143, "symmetry": "E2", "relative_intensity": null, "raman_active": true, "kinetic_energy": "O 61%, Si 26%", "motion": "shifts SiO₄ groups"}, {"frequency_cm-1": 168, "symmetry": "E2", "relative_intensity": null, "raman_active": true, "kinetic_energy": "O 51%, Li 48%"}, {"frequency_cm-1": 206, "symmetry": "E1 (⊥ c)", "relative_intensity": 3, "raman_active": true, "kinetic_energy": "O 65%, Li 27%"}, {"frequency_cm-1": 212, "symmetry": "A2", "relative_intensity": null, "raman_active": false, "kinetic_energy": "O 89%", "motion": "turns SiO₄ groups"}, {"frequency_cm-1": 212, "symmetry": "B2", "relative_intensity": null, "raman_active": false, "kinetic_energy": "O 54%, Si 26%, Li 20%", "motion": "shifts SiO₄ groups"}, {"frequency_cm-1": 257, "symmetry": "E2", "relative_intensity": null, "raman_active": true, "kinetic_energy": "Li 65%, O 35%"}, {"frequency_cm-1": 262, "symmetry": "A1 (∥ c)", "relative_intensity": 9, "raman_active": true, "kinetic_energy": "Li 84%"}, {"frequency_cm-1": 270, "symmetry": "B2", "relative_intensity": null, "raman_active": false, "kinetic_energy": "O 59%, Li 38%"}, {"frequency_cm-1": 273, "symmetry": "B1", "relative_intensity": null, "raman_active": false, "kinetic_energy": "Li 65%, O 35%"}, {"frequency_cm-1": 285, "symmetry": "B1", "relative_intensity": null, "raman_active": false, "kinetic_energy": "O 89%", "motion": "turns SiO₄ groups"}, {"frequency_cm-1": 291, "symmetry": "E1 (⊥ c)", "relative_intensity": 16, "raman_active": true, "kinetic_energy": "Li 65%, O 35%"}, {"frequency_cm-1": 294, "symmetry": "E2", "relative_intensity": null, "raman_active": true, "kinetic_energy": "O 53%, Li 44%"}, {"frequency_cm-1": 307, "symmetry": "E1 (⊥ c)", "relative_intensity": 10, "raman_active": true, "kinetic_energy": "O 53%, Li 39%"}, {"frequency_cm-1": 322, "symmetry": "A2", "relative_intensity": null, "raman_active": false, "kinetic_energy": "Li 90%"}, {"frequency_cm-1": 332, "symmetry": "B2", "relative_intensity": null, "raman_active": false, "kinetic_energy": "Li 87%"}, {"frequency_cm-1": 345, "symmetry": "A1 (∥ c)", "relative_intensity": 12, "raman_active": true, "kinetic_energy": "O 64%, Li 26%"}, {"frequency_cm-1": 355, "symmetry": "B1", "relative_intensity": null, "raman_active": false, "kinetic_energy": "O 70%, Li 30%"}, {"frequency_cm-1": 370, "symmetry": "B2", "relative_intensity": null, "raman_active": false, "kinetic_energy": "Li 76%"}, {"frequency_cm-1": 371, "symmetry": "E1 (⊥ c)", "relative_intensity": 3, "raman_active": true, "kinetic_energy": "Li 82%"}, {"frequency_cm-1": 375, "symmetry": "E2", "relative_intensity": null, "raman_active": true, "kinetic_energy": "Li 50%, O 50%"}, {"frequency_cm-1": 376, "symmetry": "A2", "relative_intensity": null, "raman_active": false, "kinetic_energy": "O 88%"}, {"frequency_cm-1": 391, "symmetry": "E1 (⊥ c)", "relative_intensity": 9, "raman_active": true, "kinetic_energy": "Li 72%, O 28%"}, {"frequency_cm-1": 416, "symmetry": "E2", "relative_intensity": null, "raman_active": true, "kinetic_energy": "Li 79%, O 19%"}, {"frequency_cm-1": 421, "symmetry": "E1 (⊥ c)", "relative_intensity": 25, "raman_active": true, "kinetic_energy": "Li 73%, O 27%"}, {"frequency_cm-1": 422, "symmetry": "E2", "relative_intensity": null, "raman_active": true, "kinetic_energy": "Li 83%, O 15%"}, {"frequency_cm-1": 431, "symmetry": "E1 (⊥ c)", "relative_intensity": 20, "raman_active": true, "kinetic_energy": "O 63%, Li 37%"}, {"frequency_cm-1": 444, "symmetry": "A1 (∥ c)", "relative_intensity": 20, "raman_active": true, "kinetic_energy": "Li 81%, O 15%"}, {"frequency_cm-1": 449, "symmetry": "E2", "relative_intensity": null, "raman_active": true, "kinetic_energy": "O 69%, Li 31%"}, {"frequency_cm-1": 450, "symmetry": "A2", "relative_intensity": null, "raman_active": false, "kinetic_energy": "Li 88%"}, {"frequency_cm-1": 472, "symmetry": "E2", "relative_intensity": null, "raman_active": true, "kinetic_energy": "O 54%, Li 40%"}, {"frequency_cm-1": 474, "symmetry": "E1 (⊥ c)", "relative_intensity": 3, "raman_active": true, "kinetic_energy": "Li 60%, O 38%"}, {"frequency_cm-1": 480, "symmetry": "B1", "relative_intensity": null, "raman_active": false, "kinetic_energy": "Li 98%"}, {"frequency_cm-1": 480, "symmetry": "E1 (⊥ c)", "relative_intensity": 3, "raman_active": true, "kinetic_energy": "O 72%, Li 28%"}, {"frequency_cm-1": 484, "symmetry": "A1 (∥ c)", "relative_intensity": 11, "raman_active": true, "kinetic_energy": "Li 91%"}, {"frequency_cm-1": 489, "symmetry": "E2", "relative_intensity": null, "raman_active": true, "kinetic_energy": "Li 89%"}, {"frequency_cm-1": 500, "symmetry": "E1 (⊥ c)", "relative_intensity": 100, "raman_active": true, "kinetic_energy": "Li 59%, O 41%"}, {"frequency_cm-1": 509, "symmetry": "E2", "relative_intensity": null, "raman_active": true, "kinetic_energy": "O 59%, Li 36%"}, {"frequency_cm-1": 511, "symmetry": "E2", "relative_intensity": null, "raman_active": true, "kinetic_energy": "Li 53%, O 41%"}, {"frequency_cm-1": 521, "symmetry": "A1 (∥ c)", "relative_intensity": 39, "raman_active": true, "kinetic_energy": "O 57%, Li 32%", "motion": "bends SiO₄ groups"}, {"frequency_cm-1": 525, "symmetry": "B2", "relative_intensity": null, "raman_active": false, "kinetic_energy": "Li 75%, O 24%"}, {"frequency_cm-1": 554, "symmetry": "B2", "relative_intensity": null, "raman_active": false, "kinetic_energy": "Li 51%, O 47%"}, {"frequency_cm-1": 566, "symmetry": "E1 (⊥ c)", "relative_intensity": 3, "raman_active": true, "kinetic_energy": "Li 53%, O 36%"}, {"frequency_cm-1": 571, "symmetry": "E2", "relative_intensity": null, "raman_active": true, "kinetic_energy": "Li 87%"}, {"frequency_cm-1": 579, "symmetry": "A1 (∥ c)", "relative_intensity": 13, "raman_active": true, "kinetic_energy": "Li 53%, O 41%"}, {"frequency_cm-1": 583, "symmetry": "E1 (⊥ c)", "relative_intensity": 10, "raman_active": true, "kinetic_energy": "Li 82%"}, {"frequency_cm-1": 598, "symmetry": "B1", "relative_intensity": null, "raman_active": false, "kinetic_energy": "Li 96%"}, {"frequency_cm-1": 618, "symmetry": "A2", "relative_intensity": null, "raman_active": false, "kinetic_energy": "Li 100%"}, {"frequency_cm-1": 631, "symmetry": "E1 (⊥ c)", "relative_intensity": 3, "raman_active": true, "kinetic_energy": "Li 92%"}, {"frequency_cm-1": 656, "symmetry": "E2", "relative_intensity": null, "raman_active": true, "kinetic_energy": "Li 81%, O 16%"}, {"frequency_cm-1": 657, "symmetry": "A1 (∥ c)", "relative_intensity": 0, "raman_active": true, "kinetic_energy": "Li 93%"}, {"frequency_cm-1": 661, "symmetry": "B2", "relative_intensity": null, "raman_active": false, "kinetic_energy": "Li 60%, O 34%"}, {"frequency_cm-1": 691, "symmetry": "B2", "relative_intensity": null, "raman_active": false, "kinetic_energy": "Li 80%, O 19%"}, {"frequency_cm-1": 809, "symmetry": "A1 (∥ c)", "relative_intensity": 8, "raman_active": true, "kinetic_energy": "O 81%", "motion": "stretches Si–O"}, {"frequency_cm-1": 834, "symmetry": "B2", "relative_intensity": null, "raman_active": false, "kinetic_energy": "O 91%", "motion": "stretches Si–O symmetrically"}, {"frequency_cm-1": 876, "symmetry": "A1 (∥ c)", "relative_intensity": 23, "raman_active": true, "kinetic_energy": "O 67%, Si 30%", "motion": "stretches Si–O antisymmetrically"}, {"frequency_cm-1": 923, "symmetry": "E1 (⊥ c)", "relative_intensity": 66, "raman_active": true, "kinetic_energy": "O 54%, Si 45%", "motion": "stretches Si–O antisymmetrically"}, {"frequency_cm-1": 923, "symmetry": "E2", "relative_intensity": null, "raman_active": true, "kinetic_energy": "O 53%, Si 45%", "motion": "stretches Si–O antisymmetrically"}, {"frequency_cm-1": 936, "symmetry": "B2", "relative_intensity": null, "raman_active": false, "kinetic_energy": "O 55%, Si 40%", "motion": "stretches Si–O antisymmetrically"}]}, "structure": {"cell": {"a": 5.389, "c": 10.572}, "sites": [["Li", "4b", "1/3", "2/3", 0], ["Li", "6c", 0.3087, 0, 0.1416], ["Li", "6c", 0.3931, 0, 0.7822], ["Si", "2a", 0, 0, 0.4122], ["O", "2a", 0, 0, 0.2545], ["O", "4b", "1/3", "2/3", 0.1921], ["O", "6c", 0.2887, 0, 0.9587]], "relaxed_in": "r²SCAN", "starting_structure": "a measured one from the Crystallography Open Database"}, "ground_state": {"method": "r²SCAN", "program": "dft", "energy_above_hull_meV_per_atom": 0, "magnetic_order": "none"}, "notes_on_the_results": {"notes": ["The Born charges, as means over directions and each element's atoms, are 0.95 for Li, 2.77 for Si and −1.73 for O. A line's dipole needn't follow from the mean Born charges, since their principal values run from −2.18 to −1.39 for O."]}, "run_times": {"this_property": ["r²SCAN DFPT Γ-point phonons, permittivity and Born charges with their ground state (30 atoms, 75 k-points, further k-points of its own for the field's response): 4.5 min on 4 vCPUs (Intel Xeon Platinum 8488C)."]}}